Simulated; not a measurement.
{"formula": "LiSi2N3", "space_group": "Cmc2_1", "property": "point defect", "of": {"defect": "Li on Si's site"}, "method": {"name": "HSE06 supercell at one k-point, with the atoms held where r²SCAN left them after a search in PBEsol, and corrected for its size", "program": "VASP 6.6.1, with our DFT code for the band gap and the permittivities, and pydefect 0.10.1 for the correction", "known_error": "This sort of defect wasn't checked systematically, but donors' levels deeper than 0.1 eV were 0.3 eV from measured ones on average, and anion vacancies' 0.5 eV; it binds localised holes less deeply than our study in r²SCAN, by up to 2 eV in the widest gaps."}, "notes": ["Charges from +3 to −3 were calculated, in a supercell of 96 atoms whose images lie 10.6 Å apart. There, at one mean-value k-point, away from Γ, VASP relaxed 33 defect structures with PBEsol, and then, with r²SCAN, the best at each charge that the defect held. A relaxation stops, often at its first step in the second functional, once it is predicted to gain under 4 meV more in the first or 8 meV in the second, and that gain is counted. One that runs out of steps may have up to 50 meV left. The size correction (after Kumagai and Oba) uses a static permittivity of 7.7 to 9.5 by axis.", "This Li has no valence electron left to give once the defect's charge is −3, so at +3 the further holes are on the host's atoms. Only the nearest neighbours are listed, so longer bonds may be left out.", "The remaining notes are on the crystal's structure and ground state.", "The gap in r²SCAN is typically 20 to 30% too narrow, by our tests."], "caution": "Some of these results are doubtful; see the notes after them.", "values": {"host_band_gap_eV": 6.51, "stable_charges": null, "transition_levels": [{"charges": "+3/-2", "above_valence_band_eV": null, "below_conduction_band_eV": null}, {"charges": "-2/-3", "above_valence_band_eV": 2.93, "below_conduction_band_eV": 3.57}]}, "structure": {"cell": {"a": 9.206, "b": 5.286, "c": 4.778}, "sites": [["Li", "4a", 0, 0.159, 0], ["Si", "8b", 0.1658, 0.3366, 0.4875], ["N", "4a", 0, 0.2255, 0.5666], ["N", "8b", 0.1981, 0.3606, 0.126]], "relaxed_in": "r²SCAN", "starting_structure": "a calculated one from the Materials Project"}, "ground_state": {"method": "r²SCAN", "program": "our DFT code", "energy_above_hull_meV_per_atom": 0, "magnetic_order": "none"}, "notes_on_the_results": {"notes": ["VASP then ran HSE06 on five of the defect's structures and on the perfect cell, with the atoms held. Those are the states that were stable in r²SCAN or might become so, and the hybrid hasn't tested any other charge. The valence-band top is the perfect cell's highest level, moved by r²SCAN's step from its k-point to the true top, and the gap of 6.5 eV is HSE06's by our DFT code.", "As the Fermi level rises through the gap, the defect's charge seems to go from +3 to −2, then −3. (+3/−2) isn't settled: at a charge of +2, its electron might trap itself in so polar a crystal, and no distortion that would trap it was calculated. Whatever that state's energy, the charges +3 and +1 cross 1.12 eV above the valence-band top and 5.39 eV below the conduction-band bottom. The charge of +3 may not be stable at all, since the state at a charge of −1 may lie lower. The charge of −2 may not be stable at all, since the state at a charge of +2 may lie lower. (−2/−3) lies 2.93 eV above the valence-band top and 3.57 eV below the conduction-band bottom.", "Counting from the valence-band top, the study from r²SCAN's energies, in the same gap, has (+3/−2) unsettled at 0.96 eV; (−2/−3) at 3.35 eV. That study's energy at a charge of −2 isn't plain r²SCAN's, whose self-interaction tends to spread a carrier. The trapped hole's energy is taken from its orbital, as calculated in the same structure without that carrier. Not all of that study's levels are settled.", "At a charge of −3, it has 4 N at 1.87 to 1.94 Å, where Si had 4 N at 1.68 to 1.76 Å. At a charge of −2, with one unpaired electron and 76% of the atoms' spin on one N, it has 4 N at 1.90 to 1.97 Å, where Si had 4 N at 1.68 to 1.76 Å. At a charge of +3, it has 4 N at 1.89 to 2.20 Å and 1 Li at 2.27 Å, where Si had 4 N at 1.68 to 1.76 Å (of which 1 N is now 3.35 Å away), and lies 1.7 Å off the site, and one N atom has moved 1.9 Å towards the defect's site, and two N have formed a bond of 1.50 Å.", "At a charge of +1, HSE06 leaves a force of 1.8 eV/Å, net of any in the perfect cell, on an atom of a localised state that misses being stable by 0.13 eV, so that state might gain up to some tenths of an eV by relaxing. With self-interaction taken out, the study in r²SCAN traps a hole 3.35 eV from the valence-band top, at a charge of −2. Methods can differ by half an eV or more on such a carrier, even on one structure.", "These further numbers aren't settled. By HSE06's own states, at +3, +1, −2 and −3, (+3/−2) lies 1.05 eV above the valence-band top.", "HSE06 often makes so wide a gap too narrow, by a few tenths of an eV or, in the widest, by over 2 eV, so levels may lie further from one edge or both than is given, and one just inside the true gap may be missed."]}, "run_times": {"this_property": ["Our DFT code, r²SCAN single point (12 atoms, 96 k-points): 4 s on 4 vCPUs (Intel Xeon 6975P-C).", "Our DFT code, HSE06 single point with band energies (12 atoms, 48 k-points, bands at 6 k-points): 32 s on 16 vCPUs (AMD EPYC).", "Our DFT code, r²SCAN single point with band energies (12 atoms, 216 k-points, bands at 4 k-points): 13 s on 4 vCPUs (Intel Xeon).", "Our DFT code, r²SCAN DFPT Γ-point phonons, permittivity and Born charges with their ground state (12 atoms, 96 k-points, further k-points of its own for the field's response): 46 s on 4 vCPUs (Intel Xeon 6975P-C).", "pydefect, finite-size charge corrections, 45 runs: 1 to 4 s each on 4 vCPUs, summing to 1.7 min.", "Its runs, timed or not, include those on the perfect crystal, and the semilocal search for the defect's structures."]}}